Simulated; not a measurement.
{"formula": "Li5(PO4)F2", "space_group": "Amm2", "property": "spin–orbit splittings at the band edges", "method": {"name": "r²SCAN with spin–orbit coupling", "program": "dft", "known_error": "In our tests on 11 semiconductors with no atom heavier than tellurium, r²SCAN's split-off energies were typically 5% under the measured ones (in Carrier and Wei, arXiv:cond-mat/0403409), while its gaps are usually too narrow, and its spin splittings have had only one test against measurement (Sakano et al., arXiv:1205.3005)."}, "notes": ["The bands, and so the gap, were made self-consistent with spin–orbit coupling, with no atom moved.", "Coordinates of k are in the reciprocal axes of the conventional cell.", "The remaining notes are on the crystal's structure and ground state.", "The gap in r²SCAN is typically 20 to 30% too narrow, by our tests."], "values": {"r²SCAN_gap_without_the_coupling_eV": 7.13, "r²SCAN_gap_with_the_coupling_eV": 7.13, "valence_top_at": "zone-boundary point k = (0.5, 1, 0)", "conduction_bottom_at": "Γ", "valence_spin_splitting_meV": 0, "valence_spin_splitting_coefficient_α_eV_Å": "under 0.05", "conduction_spin_splitting_meV": 0, "conduction_spin_splitting_coefficient_α_eV_Å": "under 0.05"}, "structure": {"cell": {"a": 5.657, "b": 8.167, "c": 4.704}, "sites": [["Li", "2a", 0, 0, 0], ["Li", "8f", 0.2507, 0.1857, 0.4984], ["P", "2b", 0.5, 0, 0.03], ["O", "4c", 0.2793, 0, 0.2247], ["O", "4e", 0.5, 0.154, 0.8393], ["F", "4d", 0, 0.1802, 0.7633]], "relaxed_in": "r²SCAN", "starting_structure": "a calculated one from the Alexandria database"}, "ground_state": {"method": "r²SCAN", "program": "dft", "energy_above_hull_meV_per_atom": 46, "magnetic_order": "none"}, "notes_on_the_results": {"notes": ["Without the coupling, neither edge is a threefold level that lies clear of the other bands, so no split-off energy is given.", "Spins at the valence edge: the band's two branches lie within 1 meV of each other. Near the zone-boundary point k = (0.5, 1, 0) they have no splitting that is linear in k, or one with a coefficient under 0.05 eV Å.", "Spins at the conduction edge: the band's two branches lie within 1 meV of each other. Near Γ they have no splitting that is linear in k, or one with a coefficient under 0.05 eV Å."]}, "run_times": {"this_property": ["r²SCAN+SOC single point with band energies (12 atoms, 90 k-points, with a search for the band edges over many further k-points): 23 s on 16 vCPUs (Intel Xeon)."]}}